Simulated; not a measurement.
{"material": "amorphous SiO₂/largely crystalline HfO₂ with an oxide layer of 75% Zr and 25% La", "family": "dipole layers between amorphous silica and largely crystalline hafnia", "design": {"dopant": "La", "codopant": "Zr", "share": 75}, "added_cations_1e14_per_cm2": {"La": 1.81, "Zr": 5.44}, "method": "Learned potentials made this structure. NEP89 quenched the two films, and PET-MAD relaxed them, and then, with every mass set to 25 u, melted the middle of the stack at 5000 K, held it at 3200 K for 4.5 ps, cooled it to 1400 K in 9 ps and then to 100 K, and relaxed it. r²SCAN at 500 eV (PAW, Γ point, dipole correction) then relaxed it for up to 12 steps, towards 0.12 eV/Å. Atoms tagged 0 stayed where the potentials put them, and those tagged 2 moved as one body. The undoped stacks' and crystalline oxides' values were calculated beforehand in the DFT code, with the same PAW files. A threshold shift is the vacuum step of a blank, which is the same stack with a layer of HfO₂, less this stack's.", "check_against_measurements": "This method missed its check: for six elements, differences between mean shifts were 0.32 V off, where 0.25 was allowed and predicting no change gives 0.44. That supports a large change's direction, and not its size. The other quantities are unchecked. No measured shift was compared for Zr.", "limits": "There is no silicon channel, gate metal or fixed charge, and the layer was put at the interface by hand. The potentials have no explicit long-range electrostatics. PET-MAD's energies favour large dipoles more than r²SCAN's do, so it probably exaggerates differences between layers. The slab's free faces can set its gap. The melt's height is fixed by an assumed volume for each oxide, which the added thickness mostly repeats.", "note": "This is one small glass. Its step scatters from glass to glass by 0.6 to 1.2 V, depending on the layer, so only the mean of many is a prediction. A state's shares are as the DFT code divides it among the atoms, and another division would give other shares.", "zero_of_the_shifts": "The blank only adds HfO₂ to HfO₂, which should shift nothing, yet its vacuum step lies 0.26 ± 0.05 V from that of the stack with no layer, for an unknown cause. So the zero of these shifts is unsure by about that much, and those from the blank were mostly more negative than the measured ones. This layer's mean shift is negative from the blank and positive from the stack with no layer, so the calculation doesn't show which way it moves a threshold.", "threshold_shift_of_all_cells_V": {"mean": -0.254, "standard_error": 0.067, "cells": 128, "mean_from_the_stack_with_no_layer": 0.01}, "r2SCAN": {"vacuum_step_hafnia_less_silica_eV": -0.385, "slab_gap_eV": 3.983, "highest_filled_state_shares": {"O": 0.96, "Si": 0.0, "Hf": 0.04, "La": 0.0, "Zr": 0.0}, "lowest_empty_state_shares": {"O": 0.39, "Si": 0.0, "Hf": 0.13, "La": 0.01, "Zr": 0.46}, "threshold_shift_V": -1.135, "largest_force_left_eV_per_angstrom": 0.059, "dopants": {"La": {"effective_coordination_number": 4.73, "oxygen_bond_angstrom": 2.381, "share_of_its_oxygens_on_Si": 0.45, "share_of_its_oxygens_on_Hf": 0.36}, "Zr": {"effective_coordination_number": 5.1, "oxygen_bond_angstrom": 2.059, "share_of_its_oxygens_on_Si": 0.22, "share_of_its_oxygens_on_Hf": 0.61}}, "Si_O_Si_bridges": 44, "oxygens_on_one_Si": 8, "O_O_bonds": 0}, "structure_from_the_learned_potentials": {"cell_angstrom": [10.5, 10.5, 30.0], "elements": "O Si O Si O O O Si O O Si Si O O Si Si O Si O Si O O O O O O Si O O Si Si O Si O O O O O O O O O Si O Si Si Si Si O O O O O O O O Si Si O O O O Si Si O O Si O O O O Si O O Hf O Hf O O O O O O O Hf Hf O Hf O O O O O O O O O O O Hf O Hf O O O Hf Hf O Hf O Hf O O O O Hf O O O O O Hf Hf Hf O Hf O Hf O O O O O Hf Hf O Hf Hf Hf O Hf O Hf O O O O O La O O Zr O Zr La O O Zr Zr O O O O Zr O O Zr", "tags": "10011010111001110001011000111001110010000001100101111000100010110011111012112111111111122212211122222221211122212221212122211111222121122221112211111111111111111111111", "positions_angstrom": [[6.276, 0.73, 15.102], [8.084, 5.656, 6.893], [2.458, 1.23, 8.09], [2.53, 1.147, 11.09], [4.125, 6.268, 10.258], [4.621, 7.228, 5.798], [2.655, 2.577, 10.179], [8.967, 0.831, 7.478], [5.461, 7.772, 15.809], [3.241, 5.456, 12.594], [3.182, 6.647, 11.562], [7.81, 8.662, 7.095], [7.625, 8.585, 8.728], [8.292, 6.798, 11.056], [7.057, 7.426, 15.492], [6.775, 9.444, 9.861], [8.011, 5.58, 8.522], [2.859, 3.557, 6.06], [8.404, 7.239, 6.566], [8.441, 6.789, 12.743], [5.014, 1.647, 7.536], [9.503, 8.033, 13.061], [2.5, 1.66, 12.613], [6.356, 9.006, 6.463], [0.539, 3.223, 8.258], [4.599, 8.04, 8.262], [7.011, 1.711, 11.195], [9.466, 4.538, 10.52], [7.268, 7.204, 13.822], [5.016, 5.669, 6.212], [3.93, 6.607, 8.688], [6.103, 1.481, 12.53], [1.225, 7.375, 9.504], [8.07, 2.795, 11.685], [9.648, 1.973, 6.529], [4.716, 5.544, 7.79], [1.083, 0.643, 10.686], [10.43, 6.488, 9.246], [6.643, 5.344, 6.128], [5.637, 10.237, 9.052], [2.336, 6.854, 8.446], [2.965, 3.714, 7.672], [6.07, 1.26, 8.683], [7.501, 0.269, 10.589], [4.587, 9.301, 11.829], [10.417, 3.417, 6.739], [4.815, 8.59, 6.732], [9.369, 9.638, 12.655], [9.85, 0.458, 8.772], [9.581, 9.573, 11.05], [7.889, 10.147, 13.188], [3.723, 0.001, 11.056], [1.695, 6.997, 11.003], [3.967, 4.629, 5.466], [7.546, 1.38, 8.036], [0.984, 8.976, 9.337], [6.419, 0.242, 13.601], [3.644, 0.997, 6.947], [3.87, 9.921, 6.517], [9.304, 4.615, 6.508], [6.618, 2.341, 18.9], [1.226, 3.705, 5.757], [9.001, 5.915, 9.814], [9.221, 3.926, 11.993], [8.76, 9.914, 6.69], [3.258, 1.998, 5.701], [0.087, 10.155, 9.936], [5.893, 8.713, 10.999], [6.022, 2.25, 10.001], [10.453, 3.126, 12.609], [10.496, 10.477, 13.427], [2.073, 2.758, 8.624], [6.407, 10.253, 18.388], [3.231, 9.014, 22.713], [6.957, 6.421, 20.424], [8.536, 7.608, 20.992], [1.478, 7.9, 22.998], [0.157, 5.173, 18.401], [0.595, 1.019, 15.668], [1.423, 2.339, 20.887], [3.869, 7.293, 18.578], [8.447, 2.228, 20.966], [6.866, 7.797, 18.913], [4.773, 5.244, 16.703], [3.129, 0.819, 20.399], [3.261, 6.202, 20.322], [5.255, 5.158, 20.213], [10.229, 10.487, 24.101], [8.478, 4.085, 24.527], [4.977, 4.084, 24.534], [2.357, 5.609, 16.026], [8.48, 1.279, 24.476], [1.481, 9.339, 24.525], [5.066, 10.383, 20.664], [2.694, 3.079, 14.65], [5.071, 2.801, 16.946], [10.228, 9.015, 22.712], [8.477, 9.337, 24.527], [4.978, 6.528, 24.477], [3.23, 5.234, 24.103], [10.226, 1.238, 22.516], [3.231, 10.484, 24.104], [1.476, 6.529, 24.47], [8.524, 10.371, 19.939], [1.475, 1.28, 24.474], [10.109, 1.109, 20.432], [10.118, 6.303, 20.232], [3.19, 2.224, 18.995], [6.729, 10.485, 24.103], [3.231, 3.765, 22.712], [8.477, 2.649, 23.001], [2.092, 8.287, 16.834], [6.725, 3.766, 22.714], [3.23, 1.238, 22.521], [4.979, 9.336, 24.53], [1.429, 3.64, 19.248], [6.723, 6.488, 22.521], [1.432, 5.139, 20.64], [6.726, 9.016, 22.711], [1.254, 10.361, 20.259], [10.228, 6.487, 22.517], [8.477, 7.9, 23.001], [6.727, 5.234, 24.105], [5.089, 8.899, 19.291], [5.741, 4.004, 14.189], [1.439, 8.87, 18.768], [8.058, 8.514, 16.23], [9.871, 2.051, 16.841], [1.481, 4.087, 24.527], [3.23, 6.488, 22.52], [4.982, 1.279, 24.479], [4.922, 7.64, 20.888], [8.48, 6.526, 24.471], [3.752, 7.036, 16.607], [8.48, 9.15, 18.24], [10.23, 3.763, 22.712], [4.979, 7.898, 23.002], [1.48, 2.649, 23.0], [10.23, 5.235, 24.1], [10.256, 3.485, 15.354], [6.822, 1.051, 20.41], [4.975, 2.383, 20.898], [4.978, 2.648, 23.004], [6.727, 1.24, 22.519], [5.179, 9.767, 13.255], [3.168, 4.697, 18.808], [8.813, 5.2, 12.974], [1.477, 3.29, 17.181], [4.171, 3.468, 12.742], [3.306, 9.856, 18.9], [10.284, 2.282, 18.81], [3.242, 3.755, 16.427], [7.445, 5.973, 16.11], [4.901, 3.442, 19.215], [0.103, 9.005, 15.546], [8.514, 0.515, 17.049], [1.711, 7.632, 20.458], [6.646, 1.275, 17.006], [0.351, 5.209, 16.371], [8.447, 5.225, 20.07], [10.285, 6.793, 15.53], [7.88, 2.903, 16.508], [3.66, 8.057, 12.196], [0.932, 2.1, 14.009], [10.491, 9.876, 17.81], [9.991, 7.775, 18.843], [6.46, 4.29, 15.919]]}, "structure_after_r2SCAN": {"cell_angstrom": [10.5, 10.5, 30.0], "elements": "O Si O Si O O O Si O O Si Si O O Si Si O Si O Si O O O O O O Si O O Si Si O Si O O O O O O O O O Si O Si Si Si Si O O O O O O O O Si Si O O O O Si Si O O Si O O O O Si O O Hf O Hf O O O O O O O Hf Hf O Hf O O O O O O O O O O O Hf O Hf O O O Hf Hf O Hf O Hf O O O O Hf O O O O O Hf Hf Hf O Hf O Hf O O O O O Hf Hf O Hf Hf Hf O Hf O Hf O O O O O La O O Zr O Zr La O O Zr Zr O O O O Zr O O Zr", "tags": "10011010111001110001011000111001110010000001100101111000100010110011111012112111111111122212211122222221211122212221212122211111222121122221112211111111111111111111111", "positions_angstrom": [[6.479, 0.484, 15.078], [8.084, 5.656, 6.893], [2.458, 1.23, 8.09], [2.574, 1.097, 11.029], [4.13, 6.248, 10.247], [4.621, 7.228, 5.798], [2.68, 2.556, 10.156], [8.967, 0.831, 7.478], [5.77, 7.476, 15.857], [3.286, 5.411, 12.592], [3.186, 6.597, 11.556], [7.81, 8.662, 7.095], [7.625, 8.585, 8.728], [8.341, 6.67, 11.063], [7.33, 7.092, 15.479], [6.772, 9.425, 9.85], [8.011, 5.58, 8.522], [2.859, 3.557, 6.06], [8.404, 7.239, 6.566], [8.598, 6.616, 12.72], [5.014, 1.647, 7.536], [9.647, 7.877, 13.026], [2.64, 1.565, 12.554], [6.356, 9.006, 6.463], [0.539, 3.223, 8.258], [4.599, 8.04, 8.262], [7.1, 1.638, 11.186], [9.531, 4.43, 10.438], [7.431, 6.968, 13.804], [5.016, 5.669, 6.212], [3.93, 6.607, 8.688], [6.22, 1.355, 12.52], [1.225, 7.374, 9.51], [8.211, 2.671, 11.658], [9.648, 1.973, 6.529], [4.716, 5.544, 7.79], [1.096, 0.64, 10.671], [10.43, 6.488, 9.246], [6.643, 5.344, 6.128], [5.637, 10.237, 9.052], [2.336, 6.854, 8.446], [2.965, 3.714, 7.672], [6.07, 1.26, 8.683], [7.556, 0.208, 10.547], [4.591, 9.25, 11.789], [10.417, 3.417, 6.739], [4.815, 8.59, 6.732], [9.44, 9.482, 12.636], [9.85, 0.458, 8.772], [9.613, 9.486, 11.026], [7.929, 9.917, 13.105], [3.737, -0.078, 10.969], [1.697, 6.947, 10.997], [3.967, 4.629, 5.466], [7.546, 1.38, 8.036], [0.984, 8.976, 9.337], [6.507, 0.078, 13.552], [3.644, 0.997, 6.947], [3.87, 9.921, 6.517], [9.304, 4.615, 6.508], [6.986, 1.819, 18.866], [1.226, 3.705, 5.757], [9.038, 5.837, 9.804], [9.398, 3.779, 11.921], [8.76, 9.914, 6.69], [3.258, 1.998, 5.701], [0.087, 10.149, 9.936], [5.895, 8.662, 10.963], [6.072, 2.217, 10.03], [10.642, 2.972, 12.504], [10.56, 10.351, 13.369], [2.073, 2.758, 8.624], [6.77, 9.759, 18.33], [3.608, 8.38, 22.644], [7.32, 5.867, 20.342], [8.905, 7.017, 20.922], [1.856, 7.265, 22.929], [0.498, 4.677, 18.366], [0.83, 0.724, 15.588], [1.803, 1.75, 20.82], [4.163, 6.78, 18.498], [8.815, 1.64, 20.898], [7.247, 7.273, 18.844], [5.056, 4.872, 16.486], [3.511, 0.264, 20.322], [3.618, 5.65, 20.235], [5.608, 4.603, 20.111], [10.606, 9.852, 24.032], [8.855, 3.45, 24.458], [5.354, 3.449, 24.466], [2.62, 5.221, 16.071], [8.858, 0.644, 24.407], [1.858, 8.704, 24.456], [5.449, 9.788, 20.61], [2.914, 2.832, 14.636], [5.421, 2.448, 16.946], [10.605, 8.38, 22.643], [8.855, 8.702, 24.458], [5.356, 5.892, 24.409], [3.607, 4.6, 24.034], [10.603, 0.602, 22.448], [3.608, 9.849, 24.035], [1.853, 5.894, 24.401], [8.9, 9.804, 19.888], [1.852, 0.645, 24.405], [10.481, 0.543, 20.371], [10.474, 5.753, 20.162], [3.531, 1.683, 18.915], [7.106, 9.85, 24.034], [3.608, 3.13, 22.643], [8.854, 2.014, 22.932], [2.442, 7.925, 16.711], [7.102, 3.131, 22.645], [3.608, 0.603, 22.452], [5.356, 8.701, 24.462], [1.781, 3.082, 19.191], [7.101, 5.854, 22.452], [1.823, 4.56, 20.574], [7.104, 8.381, 22.642], [1.616, 9.795, 20.165], [10.606, 5.852, 22.448], [8.855, 7.265, 22.932], [7.104, 4.599, 24.036], [5.46, 8.359, 19.212], [6.032, 3.696, 14.069], [1.784, 8.344, 18.692], [8.376, 8.15, 16.173], [10.175, 1.741, 16.819], [1.859, 3.452, 24.458], [3.607, 5.853, 22.451], [5.359, 0.644, 24.411], [5.291, 7.062, 20.796], [8.857, 5.891, 24.402], [4.044, 6.657, 16.532], [8.851, 8.644, 18.175], [10.607, 3.128, 22.643], [5.356, 7.263, 22.933], [1.858, 2.014, 22.931], [10.607, 4.6, 24.031], [10.518, 3.199, 15.284], [7.191, 0.475, 20.338], [5.313, 1.774, 20.826], [5.355, 2.013, 22.935], [7.104, 0.605, 22.451], [5.188, 9.701, 13.22], [3.53, 4.152, 18.678], [9.037, 5.048, 12.918], [1.736, 2.827, 17.118], [4.28, 3.404, 12.76], [3.68, 9.329, 18.837], [10.643, 1.765, 18.787], [3.54, 3.368, 16.452], [7.723, 5.604, 16.006], [5.251, 2.879, 19.159], [0.481, 8.709, 15.429], [8.886, 0.146, 17.054], [2.073, 7.061, 20.373], [7.021, 0.849, 16.982], [0.632, 4.884, 16.34], [8.794, 4.678, 19.938], [10.608, 6.491, 15.518], [8.194, 2.526, 16.464], [3.645, 8.023, 12.173], [1.084, 1.907, 13.965], [10.832, 9.334, 17.702], [10.361, 7.262, 18.8], [6.756, 3.905, 15.818]]}, "run_times": ["melt and quench of 2 cells with the learned potential PET-MAD, 64 runs (167 atoms): 2,457 to 5,868 s each on 4 vCPUs (AMD EPYC, Intel Xeon).", "r²SCAN relaxation, 128 runs (167 atoms): 83 to 925 s each on 16 vCPUs (AMD EPYC, Intel Xeon).", "HSE06 single point, 4 runs (167 atoms): 431 to 597 s each on 16 vCPUs (AMD EPYC)."]}